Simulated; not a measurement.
{"formula": "K3PrAc2Se6", "space_group": "C2/m", "property": "band gap", "method": {"name": "HSE06, without phonons or spin–orbit coupling, but for the values that name the coupling", "program": "our DFT code", "known_error": "In our tests on six semiconductors with 4f electrons in the core, HSE06's gap was narrower than the measured one, mostly an edge of absorption, by 0.35 eV on average and by up to 0.6."}, "notes": ["HSE06's band edges were sought on its k-mesh, at points where the ground state's bands lie at or near their edges, and where its own levels pointed to a narrower gap. So a place that symmetry doesn't fix is usually taken from those bands, and is only rough.", "Real 4f levels can lie within the gap, and absorb light below it.", "Coordinates of k are in the reciprocal axes of the conventional cell.", "The remaining notes are on the crystal's structure and ground state.", "Pr is calculated as trivalent, with its 4f electrons held in the core, so their moment and levels are left out. Its PAW file is pslibrary's, regenerated with an added f projector that was set by agreement with VASP.", "The ground state's values with spin–orbit coupling are our DFT code's without it, plus the changes that VASP finds in r²SCAN, since our DFT code can't add it with our PAW files that hold 4f electrons in the core."], "caution": "The crystal's structure or ground state is in some doubt; see the notes after the results.", "values": {"band_gap_eV": 3.04, "gap_type": "indirect", "valence_top_at": "Γ", "conduction_bottom_at": "zone-boundary point k = (1, 0, 0)", "least_direct_gap_eV": 3.17, "least_direct_gap_at": "near k = (0.44, 0, 0)", "band_gap_with_spin_orbit_eV": 2.88, "least_direct_gap_with_spin_orbit_eV": 3.04}, "structure": {"cell": {"a": 19.921, "b": 4.483, "c": 9.181, "beta": 105.08}, "sites": [["K", "2a", 0, 0, 0], ["K", "4i", 0.3332, 0, 0.6664], ["Pr", "2c", 0, 0, 0.5], ["Ac", "4i", 0.335, 0, 0.17], ["Se", "4i", 0.1565, 0, 0.5925], ["Se", "4i", 0.1726, 0, 0.0688], ["Se", "4i", 0.4959, 0, 0.2757]], "relaxed_in": "r²SCAN+rVV10", "starting_structure": "a calculated one from the Alexandria database"}, "ground_state": {"method": "r²SCAN+rVV10", "program": "our DFT code", "energy_above_hull_meV_per_atom": 5, "band_gap_eV": 2.57, "band_gap_with_spin_orbit_eV": 2.41, "magnetic_order_without_4f_moments": "none"}, "notes_on_the_results": {"notes": ["The gap with spin–orbit coupling is HSE06's, less the 0.16 eV that the coupling takes from the gap in VASP's r²SCAN on this structure. That is only an estimate, and may be too wide, since VASP's band edges weren't searched for. The least direct gap with it is estimated in the same way. The coupling can't be added in our DFT code, since our PAW files with 4f electrons in the core are only scalar-relativistic.", "The remaining notes are on the crystal's structure and ground state.", "The ground state's band edges weren't searched for again with spin–orbit coupling, so its gap with that may be too wide."]}, "run_times": {"this_property": ["Our DFT code, HSE06 single point with band energies (12 atoms, 30 k-points, bands at 6 k-points): 11 min on 32 vCPUs (Intel Xeon)."]}}